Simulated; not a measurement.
{"formula": "PtTe2", "space_group": "P6_3mc", "property": "orbital make-up of the electronic states", "method": {"name": "r²SCAN+rVV10, with Löwdin's projections of the states", "program": "our DFT code", "known_error": "In our tests on 61 crystals, our DFT code and VASP agreed within 0.05 eV on a centre and 1 point on a share nine times in ten, but another choice of orbitals often changes a share by 10 to 60% of itself, and typically moves a centre by 0.1 eV, or by 0.3 for an early metal's d and 0.7 for a metal's p."}, "notes": ["Our DFT code projects the states on free atoms' orbitals, made orthogonal by Löwdin's method, and our own script averages over energy, so counts and shares are approximate.", "A shell's centre is the mean energy of the middle 80% of its filled states, over all its element's atoms, and its marks are the means around their 10% and 90% points. Its count includes its share of the bonds, so a formally empty shell has one too.", "Energies are from the Fermi level, and states are counted down to −12 eV, or −17 for Te 5s and Te 5p. A shell may have gaps between its marks, so its centre is a mean and needn't be a level. Weight in a distant band can pull a mark far out, and the centre too.", "Densities of states are of both spins, and are converged to about 5%, except beside narrow peaks and in dips. Those at the Fermi level are averaged over about 0.1 eV, so beside a steep edge they take in its tail.", "The rest of the states lies in shells that aren't named, such as most elements' outer s, or in no orbital, as between the atoms. Most metals' empty p shells aren't projected on, so their neighbours' counts and shares take in part of that weight.", "These states are calculated without spin–orbit coupling, which would split Pt 5d and Te 5p."], "structure": {"cell": {"a": 3.996, "c": 11.471}, "sites": [["Pt", "2b", "1/3", "2/3", 0], ["Te", "2a", 0, 0, 0.1213], ["Te", "2b", "1/3", "2/3", 0.3795]], "relaxed_in": "r²SCAN+rVV10", "starting_structure": "a calculated one from the Open Quantum Materials Database"}, "values": {"filled_shells": {"Pt 5d": {"electrons_per_atom": 8.7, "centre_eV": -4.47, "lower_mark_eV": -6.0, "upper_mark_eV": -2.6}, "Te 5s": {"electrons_per_atom": 1.9, "centre_eV": -12.07, "lower_mark_eV": -13.3, "upper_mark_eV": -7.1}, "Te 5p": {"electrons_per_atom": 4.1, "centre_eV": -3.82, "lower_mark_eV": -6.5, "upper_mark_eV": -1.2}}, "states_at_the_fermi_level_per_eV_per_atom": 0.3, "mean_states_per_eV_per_atom_in_ranges_from_the_fermi_level": {"−1.5 to 0 eV": 0.3, "−0.3 to 0 eV": 0.16, "0 to 0.3 eV": 0.49, "0 to 1.5 eV": 0.69}, "shares_at_the_fermi_level_percent": {"Te 5p": 65, "Pt 5d": 26, "Te 5s": 4, "the rest": 5}, "states_at_the_fermi_level_per_eV_per_atom_of_its_element": {"Pt 5d": 0.23, "Te 5s": 0.019, "Te 5p": 0.29}}, "ground_state": {"method": "r²SCAN+rVV10", "program": "our DFT code", "energy_above_hull_meV_per_atom": 13, "magnetic_order": "none"}, "notes_on_the_results": {"notes": ["Within 1.5 eV of the Fermi level the density of states, per eV and atom and averaged over about 0.1 eV, is highest (1.14) at the upper end of that range. Within 1.5 eV of the Fermi level it is lowest (0.11) at −0.25 eV.", "The remaining notes are on the crystal's structure and ground state.", "The crystal's relaxation began in space group Cmc2_1 with 6 atoms in the primitive cell, and ended within 0.03 Å of the higher symmetry of space group P6_3mc.", "The crystal lies 13 meV per atom above another structure of this formula, a measured one (COD 1537197) in space group P-3m1."]}, "run_times": {"this_property": ["Our DFT code, r²SCAN+rVV10 single point with density of states (6 atoms, 300 k-points, 2,166-point k-mesh for the density of states): 35 s on 16 vCPUs (AMD EPYC)."]}}